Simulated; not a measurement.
{"formula": "Sr4CuGa3", "space_group": "Pmm2", "property": "Bader charges", "method": {"name": "r²SCAN, with Bader's analysis of the density", "program": "our DFT code", "known_error": "In our tests on over 100 crystals, our DFT code's and VASP's mean charges of an element differed by 0.01 e in the median, and by about 0.3 e at most, in perchlorates, where our DFT code's match a calculation with all the electrons."}, "notes": ["Sites are numbered by element in the order of the structure's list, and are given only where an element's atoms differ by 0.05 e or more.", "A Bader charge is not an oxidation state: in a salt it's usually smaller, and in an alloy it also counts how the atoms share the space.", "Our own script averages the atoms' charges, and gives any maximum of the density on a bond between two like atoms of a non-metal or metalloid to those atoms.", "Electrons between the atoms, as in an electride, count as an atom's unless the density has a maximum there."], "values": {"mean_charges_e": {"Sr": 1.26, "Cu": -1.15, "Ga": -1.3}, "charges_of_unlike_sites_e": {"Ga1": -1.31, "Ga2": -1.25, "Ga3": -1.34}, "mean_basin_volumes_Å3": {"Sr": 23.9, "Cu": 33.4, "Ga": 38.3}}, "structure": {"cell": {"a": 4.423, "b": 4.868, "c": 11.329}, "sites": [["Sr", "1a", 0, 0, 0], ["Sr", "1b", 0, 0.5, 0.4973], ["Sr", "1c", 0.5, 0, 0.7145], ["Sr", "1d", 0.5, 0.5, 0.2135], ["Cu", "1a", 0, 0, 0.312], ["Ga", "1b", 0, 0.5, 0.7971], ["Ga", "1c", 0.5, 0, 0.4016], ["Ga", "1d", 0.5, 0.5, 0.9175]], "relaxed_in": "r²SCAN", "starting_structure": "a calculated one from the Alexandria database"}, "ground_state": {"method": "r²SCAN", "program": "our DFT code", "energy_above_hull_meV_per_atom": 43, "magnetic_order": "none"}, "repeats": [{"of": "Bader's analysis", "report": ["The program critic2 divided VASP's r²SCAN density of our DFT code's structure among the atoms by Bader's method.", "Bader charges, in e, as each element's mean: Sr +1.26, Cu −1.14 and Ga −1.30.", "Where an element's atoms differ, their charges by site are: Ga1 −1.31, Ga2 −1.25 and Ga3 −1.33."]}], "run_times": {"this_property": ["Our DFT code, r²SCAN single point with Bader charges (8 atoms, 384 k-points): 60 s on 4 vCPUs (AMD EPYC)."]}}